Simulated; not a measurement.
{"formula": "BiScTe3", "space_group": "R3m", "property": "point defect", "of": {"defect": "Bi on Te's site", "site": ["Te", "3a", 0, 0, 0.3895]}, "method": {"name": "HSE06 supercell at one k-point, with the atoms held where r²SCAN+rVV10 left them after a search in PBEsol, and corrected for its size", "program": "VASP 6.6.1, with our DFT code for the band gap and the permittivities, and pydefect 0.10.1 for the correction", "known_error": "This sort of defect wasn't checked systematically, but donors' levels deeper than 0.1 eV were 0.3 eV from measured ones on average, and anion vacancies' 0.5 eV."}, "notes": ["Only the nearest neighbours are listed, so longer bonds may be left out.", "A shallow level's depth isn't the hybrid's own, since the model takes its mass and permittivity from the study in r²SCAN.", "The remaining notes are on the crystal's structure and ground state.", "Without spin–orbit coupling, the gap in r²SCAN+rVV10 of a compound of Pb, Bi or Po can be far wider than the real one, as it is in PbTe and Bi₂Te₃.", "With spin–orbit coupling a gap in r²SCAN+rVV10 is usually too narrow, so it needn't be nearer the real one than the gap without."], "caution": "Some of these results are doubtful; see the notes after them.", "structure": {"cell": {"a": 4.248, "c": 30.965}, "sites": [["Bi", "3a", 0, 0, 0], ["Sc", "3a", 0, 0, 0.2038], ["Te", "3a", 0, 0, 0.3895], ["Te", "3a", 0, 0, 0.5946], ["Te", "3a", 0, 0, 0.8221]], "relaxed_in": "r²SCAN+rVV10", "starting_structure": "a calculated one, made by putting other elements into a structure from the Materials Project or the Crystallography Open Database and relaxing it with the learned potential PET-OMat"}, "values": {"host_band_gap_eV": 1.29, "stable_charges": [0, -1], "transition_levels": [{"charges": "0/-1", "above_valence_band_eV": 0.0, "below_conduction_band_eV": 1.29, "kind": "shallow acceptor"}]}, "ground_state": {"method": "r²SCAN+rVV10", "program": "our DFT code", "energy_above_hull_meV_per_atom": 23, "magnetic_order": "none"}, "notes_on_the_results": {"notes": ["Charges from +1 to −1 were calculated, in a supercell of 50 atoms whose images lie 11.2 Å apart. There, at one mean-value k-point, away from Γ, VASP relaxed ten defect structures with PBEsol, and then, with r²SCAN+rVV10, the best at each charge that the defect held. A relaxation stops, often at its first step in the second functional, once it is predicted to gain under 4 meV more in the first or 8 meV in the second, and that gain is counted. One that runs out of steps may have up to 50 meV left. The size correction (after Kumagai and Oba) uses a static permittivity of 17 to 43 by axis. Of three sites it is on the one that is lowest at a charge of −1, by 0.92 and 1.59 eV in PBEsol. Its other charges were started only there, and on another site its levels may differ.", "VASP then ran HSE06 on two of the defect's structures and on the perfect cell, with the atoms held. Those are the states that were stable in r²SCAN or might become so, and the hybrid hasn't tested any other charge. The valence-band top is the perfect cell's highest level, moved by r²SCAN's step from its k-point to the true top, and the gap of 1.3 eV is HSE06's by our DFT code. Spin–orbit coupling is left out, and may narrow that gap by up to about 1 eV.", "As the Fermi level rises through the gap, the defect's charge goes from 0 to −1. (0/−1) is shallow: no deeper state of its hole was found, and a hydrogen-like model with a calculated band mass of 0.59 free-electron masses binds it by under 0.01 eV. No positive state was found to be stable in the gap.", "Counting from the valence-band top, the study from r²SCAN+rVV10's energies, in the same gap, has (0/−1) shallow, under 0.01 eV from the valence-band top by a hydrogen-like model.", "At a charge of −1, it has 3 Bi at 3.04 to 3.09 Å and 3 Te at 3.60 to 3.65 Å, where Te had 3 Bi at 3.01 Å, and lies 0.4 Å off the site.", "In HSE06 some of the charge is in a band at a charge of 0, so that state is left out.", "These further numbers aren't settled. A state at a charge of 0 isn't counted, since some of the charge is in a band. If it is counted, then by HSE06's own states, at 0 and −1, (0/−1) lies 0.16 eV inside the valence band. The energy of so spread a hole depends on the cell. At its one k-point, the perfect crystal's highest filled level lies 0.41 eV below the valence-band top, and the hole gains up to 0.08 eV by exchange with itself."]}, "run_times": {"this_property": ["Our DFT code, r²SCAN single point, 2 runs (5 atoms): 5 s (64 k-points) and 17 s (338 k-points) on 4 vCPUs (Intel Xeon).", "Our DFT code, r²SCAN single point with band energies, 5 runs (5 atoms): from 4 s (121 k-points, bands at 4 k-points) to 8 s (64 k-points, bands at 49 k-points) on 4 vCPUs, summing to 30 s.", "Our DFT code, HSE06 single point with band energies (5 atoms, 100 k-points, bands at 3 k-points): 93 s on 16 vCPUs (AMD EPYC).", "Our DFT code, r²SCAN DFPT Γ-point phonons, permittivity and Born charges with their ground state (5 atoms, 169 k-points, further k-points of its own for the field's response): 38 s on 16 vCPUs (AMD EPYC).", "pydefect, finite-size charge corrections, 10 runs: 2 to 3 s each on 4 vCPUs, summing to 25 s.", "Its runs, timed or not, include those on the perfect crystal, and the semilocal search for the defect's structures."]}}